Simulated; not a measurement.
{"formula": "Ba4Zr3TiO12", "space_group": "I4mm", "property": "core-level binding energy in X-ray photoemission", "of": {"line": "Ba 3d5/2"}, "method": {"name": "HSE06 without the valence electrons' spin–orbit coupling, with a core electron taken out of one atom in a supercell of 40 atoms, and the valence electrons relaxed (ΔSCF)", "program": "dft", "known_error": "In our tests without moments, this calculation in HSE06 put 15 measured lines of elements past Ti too low by 0.4 to 2.8 eV, and in our runs it put the 3d lines of Ba and Cs about 5 eV below estimates that add r²SCAN's shift to the metal's measured line, so only differences between one element's crystals should be set against measurements."}, "notes": ["The hole leaves the supercell charged. The DFT code adds 0.52 eV for its periodic images, with the electrons' permittivity of 4.7 to 4.8 that it gives in r²SCAN.", "Counted from the valence band's top, an energy tells as much of that top as of the atom's charge, and a spectrum that is counted from the Fermi level would lie higher.", "The energies are the calculation's own, with no measured line to set their scale. In the supercell, the DFT code's search for a lower state of the electrons was off. Satellites, vibrations and surfaces are left out.", "The remaining notes are on the crystal's structure and ground state.", "In a wide-gap oxide of Ti, V, Nb, Ta, Mo or W, the gap in r²SCAN is typically 0 to 15% below the measured edge of absorption, by our tests."], "structure": {"cell": {"a": 8.302, "c": 8.323}, "sites": [["Ba", "8c", 0.2495, 0.2495, 0], ["Zr", "2a", 0, 0, 0.2465], ["Zr", "4b", 0, 0.5, 0.2521], ["Ti", "2a", 0, 0, 0.7446], ["O", "2a", 0, 0, -0.0012], ["O", "2a", 0, 0, 0.5141], ["O", "4b", 0, 0.5, 0.0032], ["O", "8d", 0.2421, 0, 0.7533], ["O", "8d", 0.25, 0, 0.2558]], "relaxed_in": "r²SCAN", "starting_structure": "an ordered model of a disordered alloy, made by putting other elements into a structure from the Materials Project or the Crystallography Open Database and relaxing it with the learned potential PET-OMat"}, "values": {"binding_energy_from_the_valence_band_top_eV": 773.14, "counted_from": "the valence band's top"}, "ground_state": {"method": "r²SCAN", "program": "dft", "energy_above_hull_meV_per_atom": 10, "magnetic_order": "none"}, "notes_on_the_results": {"notes": ["The same calculation in plain r²SCAN gives 776.75 eV. Part of that difference is the core's own, and alike in all of the element's crystals."]}, "run_times": {"this_property": ["HSE06 single point (20 atoms, 16 k-points): 22 s on 16 vCPUs (AMD EPYC).", "r²SCAN DFPT permittivity and Born charges with their ground state (20 atoms, 32 k-points, further k-points of its own for the field's response): 21 s on 16 vCPUs (AMD EPYC).", "pydefect, image-charge correction: 3 s on 4 vCPUs (AMD EPYC).", "HSE06 ΔSCF core-level binding energy from a ground state and a spin-polarised core-hole run (40 atoms, 8 k-points): 6.9 min on 16 vCPUs (AMD EPYC).", "r²SCAN single point (20 atoms, 16 k-points): 10 s on 4 vCPUs (AMD EPYC).", "r²SCAN ΔSCF core-level binding energy from a ground state and a spin-polarised core-hole run (40 atoms, 8 k-points): 25 s on 16 vCPUs (AMD EPYC).", "Together these used 2.2 vCPU-hours."]}}